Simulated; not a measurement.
{"step": "C2H6* → 2 CH3*", "face": "NiAl(110)", "about": "Part of a network of reactions for the thermal atomic layer deposition of NiAl on itself. The slab was cut from the crystal at rev-vdW-DF2's lattice (a = 2.881 Å), and is 6.2 Å thick, with its lowest 50% of atoms held and Al and Ni outermost. In rev-vdW-DF2 it had the lowest surface energy of 8 endings of 5 low-index faces that aren't polar, each in its smallest cell, at chemical potentials midway between those of the film's equilibria with its two neighbouring solids. In rev-vdW-DF2's tests of this slab with Cl, CO and an adatom, a finer k-mesh than the energies' moved an energy of adsorption by up to 0.02 eV (1.2%), a wider cell (where the site was the same) by 0.01 eV (1.1%), and more held layers by 0.04 eV (2.9%), where the percentages are of those energies' mean size.", "method": "Plane-wave PAW DFT in our DFT code. rev-vdW-DF2 made the structures and vibrations, from starts that learned potentials proposed, and r²SCAN+rVV10, optB88-vdW and RPBE are single points on those structures. optB88-vdW is close kin to rev-vdW-DF2, so their agreement shows little, and RPBE has no dispersion, so it binds large fragments too weakly. A star marks what is adsorbed. Each fragment is alone in its cell on a clean face, where a film that grows is crowded and rough. Energies are electronic, with no zero-point energy unless they say so. The slab is Al32Ni32, with its lowest 32 atoms held, in a cell of 0.94 nm² by 25 Å, with a dipole correction. Its k-mesh is 2×2 shifted for structures and 3×3 for energies, which are extrapolated from a Gaussian smearing of 0.2 eV. Each energy had a search for lower electronic states. rev-vdW-DF2's also tested for a magnet, and the other methods have spin only where it found one. Wavenumbers are with the slab held still, so by the reduced mass the stretch of a bond to one of its atoms is too low, by up to about half where that atom is much the lighter. Reactants and products are each at their lowest found, and apart, from runs that aren't among those timed here. Free molecules and solids were relaxed in rev-vdW-DF2 too, in cells and meshes of their own, and each method has one cutoff for them and the slab. Atoms count as bonded within 1.22 times the sum of their covalent radii plus 0.1 Å, and hollows of different stacking aren't told apart.", "search": "The learned potential PET-MAD began 18 scans and 40 guesses with the bonds half made, and refined the lowest, which it also tried at 24 other places. Another learned potential climbed from 32 copies of the lowest tops. DFT tried 2 of the lowest paths, and a lower one may exist. Moves between sites and conformers are taken to be faster than the step. One calculator jumped between all these structures, which is the likely cause of any warning on its trajectory's energy.", "known_errors": ["Against 15 barriers of small molecules on Ru, Rh, Ir and NiAl, derived from measurements (three are those of functionals that match molecular beams, one of them RPBE), the mean absolute error was 0.41 eV (46% of the mean size) in rev-vdW-DF2, 0.50 (55%) in r²SCAN+rVV10, 0.35 (39%) in optB88-vdW and 0.16 (18%) in RPBE. On average rev-vdW-DF2 put the 7 from the gas 0.56 eV (77%) too low, the 5 splittings on the surface 0.29 eV (31%) too low and the 3 recombinations 0.28 eV (22%) too high. In rev-vdW-DF2, 29 differences between them of over 0.2 eV (0.87 on average) were 58% off, and 86% had the right sign. So rev-vdW-DF2 missed our pass mark (0.2 eV and 25%, with differences under 50% off and 85% right in sign). RPBE met it. Trends between faces are barely tested. No measured case had a halogen, a precursor or a large ligand, or was on Mo or a silicide.", "A random 162 steps were searched again on PET-MAD alone, about three times as hard and from another seed. In rev-vdW-DF2 its top was over 0.1 eV lower (about 14% of a typical barrier) in 24, and that much higher in 11. Only 10 of the lower ones were converged saddles that lead to the products, and those were at most 0.5 eV lower.", "As a test of the program alone, VASP made r²SCAN+rVV10 single points on the same structures for 1099 steps of smaller fragments without spin. Its barriers differed from our DFT code's by a mean 0.004 eV (0.6% of their mean size), and by at most 0.03."], "outcome": "The top is a saddle that was converged on DFT's forces, with a negative curvature along its mode. DFT relaxations from its two sides gave the structures before and after it. Those could stop at 0.05 eV/Å, so either may be a shelf and no true minimum.", "top_above_the_reactants_eV": {"rev-vdW-DF2": 2.85, "r²SCAN+rVV10": 2.99, "optB88-vdW": 2.87, "RPBE": 3.08, "range": "0.23 eV, 8% of their mean size (0.14 eV without RPBE)"}, "top_above_the_free_molecule_eV": {"rev-vdW-DF2": 2.66, "r²SCAN+rVV10": 2.78, "optB88-vdW": 2.62, "RPBE": 3.18, "range": "0.56 eV, 20% of their mean size (0.16 eV without RPBE)", "signs": "agree"}, "reaction_energy_eV": {"rev-vdW-DF2": 1.03, "r²SCAN+rVV10": 0.72, "optB88-vdW": 1.18, "RPBE": 1.58, "range": "0.86 eV, 76% of their mean size (0.46 eV without RPBE)", "signs": "agree"}, "rates": {"about": "By transition-state theory, at kT/h over the highest in free energy of the top and the two sides, with no tunnelling, diffusion or count of equivalent paths. Where two fragments meet, a constant is per site, and is to be multiplied by both coverages. The adsorbate's atoms vibrate harmonically on a rigid slab, with imaginary modes and those under 50 cm⁻¹ raised to that, which understates the entropy of what is loosely bound.", "°C": [200, 300, 400], "forward": {"rev-vdW-DF2_zero_point_change_to_the_top_eV": -0.13, "rev-vdW-DF2_prefactor_over_the_top_at_300_°C_per_s": "1.2e+11", "log10_rate_constant_per_s": {"rev-vdW-DF2": [-18.0, -12.9, -9.3], "r²SCAN+rVV10": [-19.4, -14.1, -10.3], "optB88-vdW": [-18.2, -13.1, -9.5], "RPBE": [-20.5, -14.9, -11.0], "range": [2.5, 2.0, 1.7], "range_without_RPBE": [1.4, 1.2, 1.0]}}, "backward": {"rev-vdW-DF2_zero_point_change_to_the_top_eV": 0.05, "rev-vdW-DF2_prefactor_over_the_top_at_300_°C_per_s": "2.6e+13", "log10_rate_constant_per_s": {"rev-vdW-DF2": [-6.6, -3.1, -0.6], "r²SCAN+rVV10": [-11.3, -7.0, -4.0], "optB88-vdW": [-5.2, -1.9, 0.4], "RPBE": [-3.1, -0.2, 1.8], "range": [8.2, 6.8, 5.8], "range_without_RPBE": [6.1, 5.1, 4.4]}}, "from_the_gas": {"about": "Of an ideal gas that is trapped at every collision, and then either leaves or takes this step, on 15 sites a nm².", "collisions_per_site_and_s_at_10_Pa": [15000.0, 13000.0, 12000.0], "log10_chance_per_collision": {"rev-vdW-DF2": [-30.1, -25.2, -21.7], "r²SCAN+rVV10": [-31.4, -26.3, -22.6], "optB88-vdW": [-29.8, -24.9, -21.4], "RPBE": [-35.7, -29.8, -25.6], "range": [5.9, 4.9, 4.2], "range_without_RPBE": [1.6, 1.4, 1.2]}}}, "in_rev-vdW-DF2": {"apart": {"C2H6*": "no bond to the slab", "CH3*": "C to 1 Al and 2 Ni"}, "along_the_path": {"before": {"eV_against_the_top_on_the_structures_mesh": -2.86, "parting_C1–C5_Å": 1.53, "bonded": "no bond to the slab"}, "top": {"eV_against_the_top_on_the_structures_mesh": 0.0, "parting_C1–C5_Å": 2.04, "bonded": "C to 1 Ni (×2)"}, "after": {"eV_against_the_top_on_the_structures_mesh": -1.81, "parting_C1–C5_Å": 3.59, "bonded": "C to 1 Al and 1 Ni; C to 1 Al and 2 Ni"}}, "at_the_top": {"bonds_to_the_slab_Å": {"C1–Ni(s)": [2.0], "C5–Ni(s)": [2.0]}, "own_bonds_Å": {"C1–H2": 1.1, "C1–H3": 1.09, "C1–H4": 1.12, "C5–H6": 1.09, "C5–H7": 1.09, "C5–H8": 1.11}, "bader_charge_e": -0.15, "bader_charges_e": {"C1": -0.15, "H2": 0.03, "H3": 0.03, "H4": 0.02, "C5": -0.17, "H6": 0.03, "H7": 0.03, "H8": 0.03}, "work_function_eV": {"clean": 4.89, "with_it": 4.27}, "d_band_centre_of_the_bonded_atoms_when_clean_eV": -1.53, "largest_move_of_a_slab_atom_Å": 1.27, "wavenumbers_cm-1": "501i 80 92 102 211 254 357 366 638 710 810 856 1162 1192 1342 1360 1380 1403 2612 2807 2987 3013 3059 3075", "structure_Å": "C1 0.00 0.00 2.65; H2 0.58 -0.50 3.44; H3 -0.87 0.52 3.07; H4 -0.36 -0.81 1.97; C5 1.37 1.51 2.73; H6 2.27 0.99 3.06; H7 0.80 1.89 3.59; H8 1.63 2.38 2.09; Ni(s) 0.71 0.82 0.97"}}, "notes": ["In RPBE the reactant lies above the free molecule at this structure, so that method's rates here mean little.", "No barrier was sought between the gas and its adsorbed state."], "notes_on_the_results": {"doubts": ["The top moves an atom of the slab by 1.27 Å, so it doesn't simply lie on the face as that was cut."]}, "run_times": ["a search for a fragment's poses with the learned potential PET-MAD (72 atoms): 161 s on 16 vCPUs (AMD EPYC).", "a search for a step's saddles with the learned potential PET-MAD (72 atoms): 1,684 s on 16 vCPUs (AMD EPYC).", "rev-vdW-DF2 search for a saddle and its ends in our DFT code, with the learned potential PET-MAD choosing the steps, 2 runs (72 atoms): 614 to 943 s each on 16 vCPUs (AMD EPYC).", "rev-vdW-DF2 relaxation of a slab in our DFT code (64 atoms): 23 s on 16 vCPUs (AMD EPYC).", "rev-vdW-DF2 single point on a slab in our DFT code, with a search for lower electronic states, 3 runs (64 to 72 atoms): 12 to 166 s each on 16 vCPUs (AMD EPYC).", "r²SCAN+rVV10 single point on a slab in our DFT code, with a search for lower electronic states, 2 runs (64 to 72 atoms): 66 to 68 s each on 16 vCPUs (AMD EPYC).", "optB88-vdW single point on a slab in our DFT code, with a search for lower electronic states, 2 runs (64 to 72 atoms): 25 to 32 s each on 16 vCPUs (AMD EPYC).", "RPBE single point on a slab in our DFT code, with a search for lower electronic states, 2 runs (64 to 72 atoms): 17 to 24 s each on 16 vCPUs (AMD EPYC).", "searches for saddles and their ends with a learned potential, and not DFT (72 atoms): 32 s on one shared H100.", "rev-vdW-DF2 force constants of an adsorbate by finite differences in our DFT code, 2 runs (72 atoms): 248 to 268 s each on 16 vCPUs (AMD EPYC)."]}